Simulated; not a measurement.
{"formula": "GaAs", "space_group": "F-43m", "property": "a calculation that gave no result", "of": {"calculation": "a search for hops corrected by DFT", "settings": {"ion": "Ga", "by": "vacancy", "directions": 1}}, "method": {"name": "a search for hops corrected by DFT, for the crystal as relaxed in r²SCAN", "program": "UPET 0.3.1, and the DFT code"}, "structure": {"cell": {"a": 5.666}, "sites": [["Ga", "4a", 0, 0, 0], ["As", "4c", 0.25, 0.25, 0.25]], "relaxed_in": "r²SCAN", "starting_structure": "a measured one from the Crystallography Open Database"}, "ground_state": {"method": "r²SCAN", "program": "dft", "energy_above_hull_meV_per_atom": 0, "magnetic_order": "none"}, "notes_on_the_results": {"notes": ["No barrier is given for Ga by vacancies, since DFT didn't settle the saddle in 10 steps from the learned potential's structure. The search ran in the learned potential PET-MAD, in a supercell of 54 atoms that repeats every 12.0 Å, with the crystal's lattice held. The vacancy is made by removing Ga³⁺, against a uniform background charge. A real vacancy may take a lower charge than that. Energies are counted from the vacancy's lowest form, and the potential's values, in the same supercell, are in brackets. Those come from structures that the potential relaxed and DFT didn't. The hop calculated in r²SCAN is one of 4.01 Å along ⟨110⟩, with its saddle at 2.37 eV (1.44). DFT's steps broke off before they had settled the saddle at 2.37 eV, so that energy is only the last step's, and is no result. The potential's own energies, on structures that it relaxed and DFT didn't, give 1.44 eV in this supercell. Taken as they stand, DFT's give a path in all three directions at 2.37 eV. That figure comes from a run that broke down, so it is no result. The potential's own figures are also in doubt, since the top of a hop that may decide the barrier changes from 1.44 to 1.77 eV between supercells of 54 and 324 atoms. Within one search, any second potential only recalculates the energies, with no atom moved, and its figures aren't given here.", "The remaining notes are on the crystal's structure and ground state.", "At its size, the gap in r²SCAN is typically 20 to 40% too narrow, by our tests, and can be under half the real one."]}, "run_times": {"this_calculation": ["The learned potential PET-MAD, relaxations and nudged elastic bands for a vacancy's hops (53 atoms, at least 1 path, minima and saddles relaxed again with 323 atoms): 2.5 min on 16 vCPUs (AMD EPYC).", "The learned potential PET-MAD, finite-difference Hessian to precondition DFT's steps, 2 runs (53 atoms): 41 to 42 s each on 4 vCPUs (AMD EPYC).", "r²SCAN single point, 13 runs (53 atoms, 4 k-points, charged cell): 21 s to 3.3 min each on 4 vCPUs, summing to 12 min.", "Together these used 92 vCPU-minutes."]}}